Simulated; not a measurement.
{"formula": "Sc4SbS2", "space_group": "Cmcm", "property": "plasma frequency and Fermi velocity", "method": {"name": "r²SCAN", "program": "The DFT code and BoltzTraP2 26.3.1", "known_error": "In our tests on 28 metals, its plasma frequencies missed the measured ones by 13% in the median and were mostly too high, most of all in the magnets Fe and FeSn, at 1.7 and 2.6 times the measured."}, "notes": ["BoltzTraP2 interpolated the bands from 339 irreducible k-points. The sums over the Fermi surface are at 300 K, without spin–orbit coupling. The plasma frequency is Drude's, unscreened. All electrons are taken to have one mean free path λ, which isn't calculated. Correlations that make electrons heavier are left out."], "structure": {"cell": {"a": 3.814, "b": 12.123, "c": 12.359}, "sites": [["Sc", "4a", 0, 0, 0], ["Sc", "4c", 0, 0.4298, 0.25], ["Sc", "8f", 0, 0.2629, 0.6164], ["Sb", "4c", 0, 0.1079, 0.25], ["S", "8f", 0, 0.367, 0.0582]], "relaxed_in": "r²SCAN", "starting_structure": "a calculated one from the Open Quantum Materials Database"}, "values": {"plasma_frequency_eV": 2.13, "rms_fermi_velocity_1e5_m_per_s": 3.18, "resistivity_times_mean_free_path_1e-16_ohm_m2": 35.9, "lowest_plasma_frequency_eV": 1.78, "highest_plasma_frequency_eV": 2.44, "resistivity_times_mean_free_path_along_best_axis_1e-16_ohm_m2": 27.3, "resistivity_times_mean_free_path_along_worst_axis_1e-16_ohm_m2": 53.1}, "ground_state": {"method": "r²SCAN", "program": "dft", "energy_above_hull_meV_per_atom": 16, "magnetic_order": "none"}, "notes_on_the_results": {"notes": ["The plasma frequency is 2.44 eV along a, 2.10 along b and 1.78 along c, with a root mean square of 2.13. On their own k-mesh, these sums have 0.35 states per eV and atom at the Fermi level.", "The resistivity times λ is 27.3 × 10⁻¹⁶ Ω m² along a, 35.5 along b and 53.1 along c, with a harmonic mean of 35.9."]}, "run_times": {"this_property": ["r²SCAN single point with band energies, 5 runs (14 atoms, 180 k-points): from 11 s (bands at 66 k-points) to 24 s (bands at 339 k-points) on 16 vCPUs (AMD EPYC), summing to 97 s.", "BoltzTraP2, band interpolation and Boltzmann transport, 3 runs (14 atoms, 7 bands): from 3 s (66 irreducible k-points) to 3 s (339 irreducible k-points) on 4 vCPUs (AMD EPYC), summing to 9 s.", "Together these used 26 vCPU-minutes."]}}